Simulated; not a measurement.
{"formula": "CaLaPdZn", "space_group": "Amm2", "property": "surface energy and work function", "of": {"face": "(0 0 1)", "terminations": ["La, with Pd at 0.76 Å beneath it as cut", "Ca, with Zn at 0.82 Å beneath it as cut"]}, "method": {"name": "r²SCAN on a slab", "program": "dft", "known_error": "In our r²SCAN tests, work functions were 0.2 eV too low on average and up to 0.7 (37 faces of 16 crystals), and five elements' mean surface energies within 21% of measurement; compounds' are untested."}, "notes": ["The surface stress is rough: in our test on one face of a metal, it went from 0.8 to 1.9 N/m with the mesh and the thickness.", "The cut breaks 22.6 Ca–La (3.93 Å), 5.6 Ca–Pd (3.33 Å) and 5.6 La–Zn (3.38 Å) bonds per nm², for the two new faces together.", "The slab's two sides differ, so its energy and stress are their means, and any pair of numbers is in the order of the terminations.", "The slab is bare and stoichiometric. A learned potential (PET-OMat) chose its cut and starting positions, from which r²SCAN relaxed it, with its middle held. A reconstruction may have been missed, and no other thickness was tried."], "structure": {"cell": {"a": 4.312, "b": 4.11, "c": 11.615}, "sites": [["Ca", "2a", 0, 0, 0], ["La", "2b", 0.5, 0, 0.2794], ["Pd", "2a", 0, 0, 0.7136], ["Zn", "2b", 0.5, 0, 0.5707]], "relaxed_in": "r²SCAN", "starting_structure": "a calculated one from the Alexandria database", "slab": {"atoms": 12, "thickness_A": 17.4, "surface_cell": {"a": 4.11, "b": 4.31, "gamma": 90.0}}}, "values": {"mean_surface_energy_J_per_m2": 0.62, "work_function_eV": [2.6, 2.88], "mean_tensile_surface_stress_averaged_over_directions_N_per_m": 0.8, "outer_atoms_move_out_from_slab_middle_A": [{"La": -0.03}, {"Ca": -0.02}]}, "ground_state": {"method": "r²SCAN", "program": "dft", "energy_above_hull_meV_per_atom": 21, "magnetic_order": "none"}, "run_times": {"this_property": ["The learned potential PET-OMat, first guess at the structure, which DFT may not use (4 atoms): 9 s on 4 vCPUs (AMD EPYC).", "The learned potential PET-OMat, screening and relaxations of candidate slabs, 3 runs (at most 112 atoms): from 29 s (1 face) to 1.9 min (12 faces) on 16 vCPUs, summing to 2.9 min.", "r²SCAN relaxation in a fixed cell, 4 runs (cell with vacuum): from 27 s (12 atoms, 81 k-points, 4 steps) to 2.1 min (32 atoms, 27 k-points, 6 steps) on 16 vCPUs (Intel Xeon), summing to 4.2 min.", "r²SCAN single point, 6 runs: from 22 s (4 atoms, 3,136 k-points) to 2.4 min (32 atoms, 65 k-points, cell with vacuum) on 16 vCPUs, summing to 6.3 min.", "r²SCAN single point, 2 runs (4 atoms): 56 s (2,184 k-points) and 62 s (1,989 k-points) on 4 vCPUs (Intel Xeon).", "Together these used 3.7 vCPU-hours.", "These runs were for 4 cuts of its faces together."]}}